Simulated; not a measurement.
{"subject": "Diffusion of one Ru adatom on one layer of pseudomorphic Mo on W(110)", "series": ["Adatoms on one layer of pseudomorphic Mo on W(110), in which the adatom changes", "Ru adatoms on W(110), with a pseudomorphic cap beneath them, in which the cap changes"], "substrate": "The cell has Mo₁₆W₄₈ and one adatom, in 10.95 × 10.95 Å at 109°, and is 22.2 Å high. It was cut from the bcc crystal (a = 3.162 Å in r²SCAN+rVV10), with close-packed rows along x, and its lowest 32 atoms are held. The added element's arrangement is a chosen model, begun on the sites that continue the metal's own stacking, and wasn't compared with others, such as mixed, clustered or misfitted ones. The clean slab was relaxed in each semilocal method, also from one random shake, which found nothing lower by over 0.02 eV. No other reconstruction was tried, whatever the real face does.", "method": {"r²SCAN+rVV10": "Plane-wave PAW in the DFT code, with a cutoff of 450 eV (the middle of a smooth one), 3 × 3 k-points centred on Γ, Gaussian smearing of 0.15 eV extrapolated to zero, and a dipole correction. Sites and saddles were run without spin, unless a test of each found a lower magnetic state. Each site and saddle is converged to 0.03 eV/Å on DFT's own forces, and each saddle's DFT curvature along its path is negative or nearly zero, unless a doubt says otherwise. Forces had an SCF tolerance of 1e-6 eV an atom, which is looser than the default. Each energy had the default, and the program's search for lower electronic states.", "PBEsol": "Converged in the same way at its own lattice constant (-0.2%), with a cutoff of 420 eV. Its points began at r²SCAN+rVV10's, and it had no search of its own for other sites or paths.", "RPBE": "Converged in the same way at its own lattice constant (+1.1%), with a cutoff of 420 eV. Its points began at r²SCAN+rVV10's, and it had no search of its own for other sites or paths.", "search": "The learned potential PET-MAD-S v1.6.0 and then PET-OMAD-S v1.0.0, corrected to this case's 10 r²SCAN+rVV10 points, proposed the structures. From 6 unlike places it found 1 site and traced 2 paths between sites, and 1 exchange with one surface atom, of which DFT followed the lowest if it came within about 0.6 eV of the hops. Every energy here is DFT's, but which sites a saddle joins, and the stability of each point in other directions, rest on that corrected potential. An exchange that DFT didn't follow can still end far below the adatom's lowest site.", "left_out": "The energies have no zero-point or thermal part, and no spin–orbit coupling. The cell is neutral, and the surface has no defects but those named."}, "known_errors": ["No measurement on a strained, capped, alloyed or partly covered metal was compared. Against 87 measured barriers on flat faces, mostly of metals, r²SCAN+rVV10's median error is 26% (0.08 eV), more often too high than too low, which misses our mark of 20%. Between cases that share an adatom or a substrate and differ by over 0.1 eV, it has the right order in 169 of 186 pairs, with a mean error of 47% of the mean difference. The measurements have errors too, and those of different laboratories sometimes differ severalfold. On the 67 that all three have, the median errors are 25% in r²SCAN+rVV10, 26% in PBEsol and 19% in RPBE.", "Against 26 measured adsorption energies of metal atoms, nearly all on metals, r²SCAN+rVV10's median error is 26% (0.53 eV; always guessing the measured median gives 15%), and it binds too strongly in 21. That misses our mark of 10%.", "A harder search from other starts, begun on another potential, was made for 24 random cases of this sort. It changed none of 31 barriers by over 0.03 eV, and 2 more had a value in only one of the searches. Rearranged structures are only met by chance, and it met one over 0.1 eV below the usual search's lowest in 1 of those cases. In one its lowest site was 1.6 eV (20%) higher.", "In 15 random cases on flat metals, two more layers with a finer k-mesh and more vacuum changed barriers by a mean of 0.01 eV (2% of their mean size) and at most 0.03 eV, and adsorption energies by a mean of 0.04 eV (1% or less of their mean size) and at most 0.14 eV. In 1 case the larger cell gave no barrier. In one more the two cells' lowest sites were unlike structures, 2.8 eV apart.", "In 11 random cases on flat metals, a wider cell changed barriers by a mean of 0.01 eV (3% of their mean size) and at most 0.07 eV, and adsorption energies by a mean of 0.04 eV (1% of their mean size) and at most 0.11 eV. In one more the two cells' lowest sites were unlike structures, 1.1 eV apart."], "meanings": "An adsorption energy is from the clean slab and the free atom, and is negative where the atom binds. A barrier for hopping is the highest saddle on the lowest route that was found from the adatom's lowest site to a copy of it, less that site's energy. A structure counts as rearranged, and not as a site, if an atom of the slab has left its place, or if the adatom lies over 2 Å below where it would touch the slab from above (by covalent radii).", "energies_eV": {"barrier for hopping, in the easiest direction": {"r²SCAN+rVV10": 0.741, "PBEsol": 0.745, "RPBE": 0.69}, "adsorption energy": {"r²SCAN+rVV10": -6.205, "PBEsol": -7.194, "RPBE": -5.755}}, "agreement_between_methods": ["The barrier for hopping spans 0.055 eV among these 3 methods, or 8% of their mean size.", "The adsorption energy spans 1.439 eV among these 3 methods, or 23% of their mean size.", "They agree on the sign of each energy that more than one of them gives."], "rates_per_second": {"about": "At 25, 100, 250 and 400 °C, for crossing one copy of that saddle from the site that its barrier counts from, by transition-state theory with no tunnelling or recrossing. Every method takes r²SCAN+rVV10's prefactors, which treat the adatom alone, on a held slab, as a quantum harmonic oscillator. The prefactors haven't been checked against measurements, and an error of 0.1 eV in a barrier changes a rate 49-fold at 25 °C and 5.6-fold at 400 °C.", "hopping, in the easiest direction": {"prefactor": "1.9e12, 1.9e12, 1.9e12, 1.9e12 (from vibrations of 1.9, 3.5 and 6.9 THz at the site, and 3.6 and 6.5 THz across the saddle)", "r²SCAN+rVV10": "5.8e-1, 1.9e2, 1.4e5, 5.4e6", "PBEsol": "4.9e-1, 1.7e2, 1.3e5, 5.1e6", "RPBE": "4.2e0, 9.2e2, 4.3e5, 1.3e7", "fastest_over_slowest": "8.5, 5.5, 3.4, 2.6"}}, "routes_in_r²SCAN+rVV10": {"barrier for hopping, in the easiest direction": "Routes of this height span the whole plane. On the corrected potential one of them has 1 move, of 2.7 Å, and advances by (-2.7, 0.0) Å."}, "sites_and_saddles_in_r²SCAN+rVV10": {"lowest site": {"place": "a long bridge (the lattice's own site)", "nearest_neighbours_A": "2 Mo at 2.37, 1 Mo at 2.81, 1 Mo at 2.82", "height_over_the_clean_slab's_outermost_atom_A": 1.79, "most_displaced_atom_of_the_slab": "Mo, by 0.06 Å", "adatom's_Bader_charge_e": -0.63, "adatom's_Hirshfeld_moment_muB": 0.0, "change_in_the_work_function_eV": -0.26, "atoms_around_the_adatom_A": "Ru 0.00 0.00 0.00; Mo 0.93 1.31 -1.74; Mo -0.93 -1.31 -1.74; Mo 1.82 -1.29 -1.72; Mo -1.82 1.28 -1.72; W 0.00 0.00 -3.92"}, "saddle of the hop": {"energy_over_the_lowest_site_eV": 0.741, "place": "a short bridge", "nearest_neighbours_A": "2 Mo at 2.32", "height_over_the_clean_slab's_outermost_atom_A": 1.8, "most_displaced_atom_of_the_slab": "Mo, by 0.11 Å", "adatom's_Bader_charge_e": -0.57, "adatom's_Hirshfeld_moment_muB": 0.33, "cell's_moment_muB": 0.34, "change_in_the_work_function_eV": -0.2, "adatom's_rough_share_of_the_motion_along_the_path": 0.95, "atoms_around_the_adatom_A": "Ru 0.00 0.00 0.00; Mo 0.49 -1.39 -1.79; Mo -0.49 1.39 -1.79; Mo 2.25 1.26 -1.75; Mo -2.25 -1.26 -1.75; Mo 3.20 -1.32 -1.77; Mo -3.20 1.32 -1.77; W 1.37 0.01 -3.94; W -1.37 -0.01 -3.94"}}, "clean_surface": {"work_function_eV": {"r²SCAN+rVV10": 4.69, "PBEsol": 4.65, "RPBE": 4.37}, "top_layer's_d_band_centre_from_the_Fermi_level_eV": {"r²SCAN+rVV10": {"Mo": -0.21}}}, "free_atom": {"moment_muB": {"r²SCAN+rVV10": 4.0, "PBEsol": 4.0, "RPBE": 4.0}}, "run_times": ["r²SCAN+rVV10 relaxation of a bulk metal in the DFT code (1 atoms): 9 s on 8 vCPUs (AMD EPYC).", "r²SCAN+rVV10 relaxation of a clean slab (64 atoms): 373 s on 16 vCPUs (AMD EPYC).", "search for sites and paths on the learned potential PET-MAD-S v1.6.0 (65 atoms): 311 s on 8 vCPUs (AMD EPYC).", "r²SCAN+rVV10 single points that steer the search in the DFT code, 4 runs (65 atoms): 64 to 569 s each on 16 vCPUs (AMD EPYC, AMD EPYC 9755, Intel Xeon).", "search for sites and paths on the learned potential PET-OMAD-S v1.0.0, corrected to the DFT points so far, 3 runs (65 atoms): 105 to 137 s each on 8 vCPUs (AMD EPYC, Intel Xeon).", "r²SCAN+rVV10 points that settle a minimum, and its search for lower states, in the DFT code (65 atoms): 705 s on 16 vCPUs (Intel Xeon).", "r²SCAN+rVV10 points that settle a saddle, and its search for lower states, in the DFT code (65 atoms): 3,707 s on 16 vCPUs (Intel Xeon).", "r²SCAN+rVV10 single point of a clean slab, with the search for lower states, in the DFT code (64 atoms): 505 s on 16 vCPUs (Intel Xeon).", "r²SCAN+rVV10 states of a free atom in the DFT code (1 atoms): 40 s on 8 vCPUs (AMD EPYC).", "r²SCAN+rVV10 single points for the adatom's vibrations in the DFT code, 2 runs (65 atoms): 434 to 1,674 s each on 16 vCPUs (Intel Xeon).", "PBEsol relaxation of a bulk metal in the DFT code (1 atoms): 8 s on 8 vCPUs (AMD EPYC).", "PBEsol relaxation of a clean slab, 2 runs (64 atoms): 18 to 190 s each on 16 vCPUs (AMD EPYC).", "PBEsol single point of a clean slab, with the search for lower states, in the DFT code (64 atoms): 318 s on 16 vCPUs (AMD EPYC).", "PBEsol states of a free atom in the DFT code (1 atoms): 14 s on 8 vCPUs (AMD EPYC).", "PBEsol points that settle a minimum, and its search for lower states, in the DFT code (65 atoms): 766 s on 16 vCPUs (Intel Xeon).", "PBEsol points that settle a saddle, and its search for lower states, in the DFT code (65 atoms): 912 s on 16 vCPUs (Intel Xeon).", "RPBE relaxation of a bulk metal in the DFT code (1 atoms): 7 s on 8 vCPUs (AMD EPYC).", "RPBE relaxation of a clean slab, 2 runs (64 atoms): 24 to 207 s each on 16 vCPUs (AMD EPYC).", "RPBE single point of a clean slab, with the search for lower states, in the DFT code (64 atoms): 479 s on 16 vCPUs (Intel Xeon).", "RPBE states of a free atom in the DFT code (1 atoms): 16 s on 8 vCPUs (AMD EPYC).", "RPBE points that settle a minimum, and its search for lower states, in the DFT code (65 atoms): 344 s on 16 vCPUs (AMD EPYC).", "RPBE points that settle a saddle, and its search for lower states, in the DFT code (65 atoms): 648 s on 16 vCPUs (AMD EPYC)."]}